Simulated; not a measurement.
{"formula": "MgPd6Te2", "space_group": "P-62m", "property": "optical response and colour of a metal", "method": {"name": "r²SCAN", "program": "dft", "known_error": "In our tests on 21 metals, its reflectance near 633 nm missed the measured one by 4 percentage points in the median, but by 19 to 28 in copper, TiN and AuAl₂, and in an earlier test by 38 in VN."}, "notes": ["The spectrum is that of independent particles, without local fields or spin–orbit coupling. The free electrons' damping isn't calculated, but taken as 0.1 eV. The transitions between bands are smeared by 0.1 eV, and their lifetimes, which would smooth peaks and dips, are left out.", "A reflectance is a flat surface's at normal incidence, and the colour is that of its mirror reflection in daylight. They and ε are means over polarisations. The film is free-standing and has that mean ε, and the sunlight is AM1.5G. The sphere is far smaller than the wavelength, and a value for a range is a mean over photon energy.", "The lowest plasmon is taken as the first energy at which ε₁ rises through zero with an ε₂ under 2, or under 5 if that zero is sharp. The strongest peak of energy loss can lie far higher. Over 8 eV ε₁ often grazes zero, so the plasmon can be many eV wide, and another zero could have counted. Its energy hasn't been tested against measurement."], "structure": {"cell": {"a": 7.072, "c": 3.584}, "sites": [["Mg", "1a", 0, 0, 0], ["Pd", "3f", 0.3811, 0, 0], ["Pd", "3g", 0.7345, 0, 0.5], ["Te", "2d", "1/3", "2/3", 0.5]], "relaxed_in": "r²SCAN", "starting_structure": "a calculated one from the Alexandria database"}, "values": {"unscreened_plasma_energy_of_free_electrons_eV": 3.61, "least_unscreened_plasma_energy_over_polarisations_eV": 3.37, "polarisation_of_plasmon_and_onset": "along c", "lowest_plasmon_eV": 18.2, "interband_onset_eV": null, "reflectance_percent": {"450 nm": 51, "550 nm": 58, "633 nm": 56, "650 nm": 55}, "permittivity_at_633_nm": {"ε1": 2.0, "ε2": 25}, "interband_ε2": {"0.5 eV": 72, "0.75 eV": 60, "1 eV": 29, "1.25 eV": 22, "1.5 eV": 17, "2 eV": 24, "3 eV": 13, "5 eV": 5.5}, "colour_CIELAB": {"L*": 80, "a*": -3, "b*": 5, "C*": 6}, "sunlight_absorbed_by_an_opaque_piece_percent": 42, "daylight_through_a_10_nm_film_percent": 21, "width_of_hyperbolic_range_eV": 0.0, "absorption_of_a_small_sphere_in_water_um2_per_um3": {"400 to 700 nm": 17, "700 to 1350 nm": 5.9}, "mean_interband_ε2_from_800_to_2500_nm": 38}, "ground_state": {"method": "r²SCAN", "program": "dft", "energy_above_hull_meV_per_atom": 103, "magnetic_order": "none"}, "notes_on_the_results": {"notes": ["The free electrons' plasma energy is 3.61 eV (3.4 across c and 4.0 along c). The plasmon is given for light polarised along c, where the crystal conducts best. That polarisation's ε₁ first rises through zero at 3.27 eV, but with an ε₂ of 9.4 that is too damped to count as a plasmon. The lowest zero that is sharp, or has little loss, is the plasmon at 18.20 eV.", "Up to 8 eV, the mean ε₂ of the transitions between bands has a local peak of 24 at 2.0 eV. For light polarised along c, the ε₂ of the transitions between bands is already over 1 at 0.3 eV, the lowest energy that is looked at, so no onset is given. A clear window, in which it stays under 1 just above the plasmon, is looked for only where the plasmon lies under 5 eV.", "At 633 nm, by axis, ε is 4.1 + 30i across c and −2.3 + 14i along c. Depending on the polarisation, it reflects 58% across c and 51% along c, a contrast of 7 points.", "The absorption of a small sphere of it in water has no strong, clear peak between 0.5 and 5 eV, but rises to 84 μm² per μm³ by 5 eV. The sphere's plasmon needs ε₁ near −3.5 and a small ε₂.", "From 1.30 eV to 2.12 eV, ε₁ is negative for one polarisation and positive for another, and that is the widest of several such stretches. But to count as hyperbolic it has to be larger in size than ε₂ in both, and no such range is 0.05 eV wide. Within that stretch it comes nearest at 1.64 eV, where ε is 12 + 19i across c and −8.9 + 14i along c."]}, "run_times": {"this_property": ["r²SCAN single point with independent-particle optics (9 atoms, 432 k-points, 154 bands, k·p interpolation between the k-points): 2.9 min on 4 vCPUs (Intel Xeon)."]}}